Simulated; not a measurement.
{"formula": "TlPtH2Cl8", "space_group": "C2/m", "property": "orbital make-up of the electronic states", "method": {"name": "r²SCAN+rVV10, with Löwdin's projections of the states", "program": "our DFT code", "known_error": "In our tests on 61 crystals, our DFT code and VASP agreed within 0.05 eV on a centre and 1 point on a share nine times in ten, but another choice of orbitals often changes a share by 10 to 60% of itself, and typically moves a centre by 0.1 eV, or by 0.3 for an early metal's d and 0.7 for a metal's p."}, "notes": ["Our DFT code projects the states on free atoms' orbitals, made orthogonal by Löwdin's method, and our own script averages over energy, so counts and shares are approximate.", "A shell's centre is the mean energy of the middle 80% of its filled states, over all its element's atoms, and its marks are the means around their 10% and 90% points. Its count includes its share of the bonds, so a formally empty shell has one too.", "Energies are from the valence-band top, and states are counted down to −12 eV, or −17 for Tl 6s, Tl 6p and Cl 3p. A shell may have gaps between its marks, so its centre is a mean and needn't be a level. Weight in a distant band can pull a mark far out, and the centre too.", "The shares of the highest filled and the lowest empty state are means over any states that are degenerate with them. Those within 0.3 eV can differ, since a flatter band nearby can outweigh that state.", "The rest of the states lies in shells that aren't named, such as most elements' outer s, or in no orbital, as between the atoms. Most metals' empty p shells aren't projected on, so their neighbours' counts and shares take in part of that weight.", "These states are calculated without spin–orbit coupling, which would split Pt 5d and Tl 6p.", "The remaining notes are on the crystal's structure and ground state.", "r²SCAN+rVV10 can choose the wrong magnetic order, or give one to a crystal that really has none."], "caution": "The crystal's structure or ground state is in some doubt; see the notes after the results.", "values": {"filled_shells": {"Tl 6s": {"electrons_per_atom": 1.6, "centre_eV": -4.31, "lower_mark_eV": -7.0, "upper_mark_eV": -0.1}, "Tl 6p": {"electrons_per_atom": 1.0, "centre_eV": null, "lower_mark_eV": null, "upper_mark_eV": -2.2}, "Pt 5d": {"electrons_per_atom": 8.0, "centre_eV": -4.41, "lower_mark_eV": -6.1, "upper_mark_eV": -1.3}, "H 1s": {"electrons_per_atom": 0.5, "centre_eV": -6.13, "lower_mark_eV": -6.4, "upper_mark_eV": -5.1}, "Cl 3p": {"electrons_per_atom": 5.3, "centre_eV": -2.86, "lower_mark_eV": -5.9, "upper_mark_eV": -1.2}}, "shares_within_0.3_eV_of_the_valence_band_top_percent": {"Cl 3p": 57, "Tl 6s": 35, "Pt 5d": 6, "the rest": 2}, "shares_within_0.3_eV_of_the_conduction_band_bottom_percent": {"Cl 3p": 55, "Tl 6s": 37, "Pt 5d": 5, "the rest": 2}, "shares_of_the_highest_filled_state_percent": {"Cl 3p": 60, "Tl 6s": 38, "the rest": 1}, "shares_of_the_lowest_empty_state_percent": {"Cl 3p": 53, "Tl 6s": 35, "Pt 5d": 10, "the rest": 2}}, "structure": {"cell": {"a": 10.024, "b": 7.208, "c": 7.703, "beta": 95.47}, "sites": [["Tl", "2a", 0, 0, 0], ["Pt", "2c", 0, 0, 0.5], ["H", "4i", 0.2731, 0, 0.7846], ["Cl", "4i", 0.2336, 0, 0.5242], ["Cl", "4i", 0.2993, 0, 0.9592], ["Cl", "8j", 0.0039, 0.2334, 0.7085]], "relaxed_in": "r²SCAN+rVV10", "starting_structure": "a calculated one from the Alexandria database"}, "ground_state": {"method": "r²SCAN+rVV10", "program": "our DFT code", "energy_above_hull_meV_per_atom": 51, "magnetic_order": "antiferromagnetic"}, "notes_on_the_results": {"notes": ["Part of Tl 6p lies far down, among the s bands, which pull its lower mark down to −15.9 eV, and can pull its centre too, which comes out at −6.88 eV, so neither is given as a value.", "The remaining notes are on the crystal's structure and ground state.", "The crystal's relaxation began in space group P-1 with 12 atoms in the primitive cell, and ended within 0.03 Å of the higher symmetry of space group C2/m.", "In r²SCAN+rVV10, a gap as narrow as this crystal's is often half the real one, or less."]}, "run_times": {"this_property": ["Our DFT code, r²SCAN+rVV10 single point with density of states (24 atoms, 60 k-points, 360-point k-mesh for the density of states, spin-polarised): 2.5 min on 16 vCPUs (Intel Xeon)."]}}